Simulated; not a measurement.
{"material": "Pm-3m NbRh₃(100) on Im-3m Cs(100)", "family": "joints between two conductors", "design": {"substrate": "Cs", "film": "NbRh3", "fit": 1}, "method": "One abrupt interface between two stoichiometric slabs in vacuum, at 0 K, with the film strained to the substrate. Indices are on the axes of each space group's standard setting. Each crystal was relaxed beforehand in r²SCAN+rVV10 in VASP. The learned potential PET-MAD ranked its faces and endings, and with D3 chose the arrangement, and but for magnetic metals and some other magnets set the film's thinning and inner displacements and each slab's far face, which DFT holds as they are. r²SCAN+rVV10 in our DFT code (PAW, 480 eV, dipole correction) relaxed up to 6 Å on each side of the interface, and the same atoms of each slab alone, for up to three pairs of endings. The values are those of the pair with the highest work of separation less the cost of its two cuts, which is the potential's less what the bare slabs gain in DFT.", "check_against_measurements": {"summary": "The works were compared with published values for 30 pairs. The 6 pairs of solid elements, whose values rest on estimated surface energies, were 0.27 J/m² off (root mean square), but the 24 of a metal on a carbide, nitride or boride, mostly measured as liquid drops and then raised by 28% (the median by which the solid metals' calculated surface energies exceed their liquids' measured surface tensions), were 1.3 J/m² too high on average, and their differences hardly beat predicting none (1.15 against 1.26 J/m²). The work functions of 41 faces, nearly all of elements, were 0.31 eV off, and 0.11 eV too low on average. Works between other compounds, and the distance, are unchecked. About a fifth of the library was added after this comparison: most of its magnets, ordered alloys and semimetals, every crystal of over 24 atoms, and those with Pr, Nd or a noble gas.", "properties": {"work of separation": {"bar": "missed, with an error in a change of 1.18 J/m², against a bar of 0.45 and 1.44 for predicting no change", "least_change_taken_as_resolved": "1.45 J/m²"}, "contact potential": {"bar": "missed, with an error in a change of 0.41 eV, against a bar of 0.30 and 0.82 for predicting no change", "least_change_taken_as_resolved": "0.45 eV"}}}, "warnings": ["Nothing tests how far the two crystals would react in time, or whether this interface could be grown. Other faces, endings or oxygen contents can give very different values."], "caution": "Some of these results are doubtful; see the notes after them.", "substrate": {"formula": "Cs", "space_group": "Im-3m", "lattice_lengths_A": [6.161, 6.161, 6.161], "face": "(100)", "cells_in_the_ending": 1, "outer_planes_before_relaxing": "Cs, Cs at 3.1 Å", "bare_work_function_eV": 2.02}, "film": {"formula": "NbRh3", "space_group": "Pm-3m", "lattice_lengths_A": [3.86, 3.86, 3.86], "face": "(100)", "cells_in_the_ending": 1, "outer_planes_before_relaxing": "Rh₂, NbRh at 1.9 Å", "on_the_relaxed_bare_face": "each element's outermost atom lies at a depth of 0.0 Å for Rh and 1.7 Å for Nb", "note": "The lattice lengths are the unstrained crystal's, and the bare levels the strained film's.", "bare_work_function_eV": 4.68}, "fit": "5 cells of NbRh₃(100) on 2 of Cs(100), with [02-1] along [01-1], in 75.9 Å² and 68 atoms; the film is strained by +0.9% and +0.9% in the plane and −0.8% along its normal", "values": {"work_of_separation_J_per_m2": 1.33, "shortest_distance_across_A": 3.05, "contact_potential_eV": 2.66}, "standard_errors": {}, "definitions": {"work_of_separation_J_per_m2": "The energy to part the interface into two relaxed slabs, with the film still strained.", "shortest_distance_across_A": "The shortest distance between an atom of the substrate and one of the film.", "contact_potential_eV": "The film's work function less the substrate's, on the bare faces that join."}, "search": ["the learned potential PET-MAD, with D3's dispersion, relaxed 32 placings of 2 pairs of endings, and has a work of separation of 1.34 J/m² for this one", "NbRh₃ ends, before relaxing and in one cell of its face, in Rh₂, NbRh at 1.9 Å"], "other_endings": ["in the same DFT with NbRh₃ ending in NbRh, Rh₂ at 1.9 Å, which ranks 0.14 J/m² behind: contact potential +2.87 eV and work of separation 1.18 J/m², with a bare work function of 4.89 eV for NbRh₃ and Rh–Cs nearest across (its joined cell's furthest atom, of Cs, moved 4.13 Å; less sure, for a rearranged joined cell)"], "bonding": "shortest distance across 3.05 Å (Rh–Cs, the film's atom first); contacts within 1.17 times their covalent radii and 0.7 Å of both atoms' shortest: Rh–Cs 18.4 per nm² at 3.05–3.59 Å", "structure": {"cell_A": [[6.161, 6.161, 0.0], [-6.161, 6.161, 0.0], [0.0, 0.0, 33.6]], "symbols": "Cs Cs Cs Cs Cs Cs Cs Cs Nb Rh Rh Rh Nb Rh Rh Rh Nb Rh Rh Rh Nb Rh Rh Rh Nb Rh Rh Rh Nb Rh Rh Rh Nb Rh Rh Rh Nb Rh Rh Rh Nb Rh Rh Rh Nb Rh Rh Rh Nb Rh Rh Rh Nb Rh Rh Rh Nb Rh Rh Rh Nb Rh Rh Rh Nb Rh Rh Rh", "substrate_atoms": 8, "positions_from_the_learned_potential_A": [[-3.08, 9.24, 6.67], [0.0, 6.16, 9.75], [2.58, 3.16, 14.72], [-0.06, 12.02, 14.83], [3.08, 9.24, 6.67], [0.0, 12.32, 9.75], [1.84, 7.81, 14.75], [-1.65, 4.97, 14.79], [1.46, 3.92, 26.86], [-3.47, 7.61, 26.93], [-2.85, 9.46, 25.09], [0.84, 2.07, 25.09], [1.46, 3.92, 23.11], [-3.47, 7.61, 23.15], [-2.86, 9.46, 21.28], [0.84, 2.06, 21.27], [1.46, 3.91, 19.29], [-3.48, 7.6, 19.36], [-2.82, 9.47, 17.6], [0.84, 2.08, 17.54], [-1.01, 8.85, 26.86], [0.23, 6.38, 26.93], [0.84, 8.23, 25.09], [-1.62, 6.99, 25.09], [-1.01, 8.85, 23.11], [0.23, 6.38, 23.15], [0.85, 8.23, 21.28], [-1.62, 6.99, 21.27], [-1.0, 8.84, 19.33], [0.23, 6.37, 19.37], [0.81, 8.23, 17.58], [-1.61, 7.02, 17.56], [-5.93, 6.38, 26.86], [1.46, 10.07, 26.93], [-4.09, 5.76, 25.09], [-0.39, 10.69, 25.09], [-5.94, 6.38, 23.11], [1.46, 10.08, 23.15], [-4.09, 5.77, 21.27], [-0.39, 10.7, 21.27], [-5.94, 6.38, 19.24], [1.47, 10.09, 19.37], [-4.07, 5.77, 17.53], [-0.4, 10.66, 17.57], [-2.24, 5.15, 26.86], [-1.0, 2.68, 26.93], [-0.39, 4.53, 25.09], [-2.85, 3.3, 25.09], [-2.24, 5.15, 23.11], [-1.0, 2.68, 23.15], [-0.39, 4.53, 21.27], [-2.85, 3.3, 21.27], [-2.24, 5.15, 19.25], [-1.01, 2.68, 19.35], [-0.36, 4.53, 17.56], [-2.87, 3.3, 17.55], [2.69, 7.62, 26.86], [3.93, 5.14, 26.93], [4.54, 7.0, 25.09], [2.08, 5.76, 25.09], [2.69, 7.61, 23.11], [3.93, 5.15, 23.15], [4.54, 7.0, 21.27], [2.08, 5.76, 21.27], [2.69, 7.61, 19.27], [3.93, 5.16, 19.37], [4.51, 7.0, 17.54], [2.08, 5.75, 17.55]], "relaxed_positions_A": [[-3.08, 9.24, 6.67], [0.0, 6.16, 9.75], [2.31, 3.55, 14.64], [0.04, 12.22, 14.77], [3.08, 9.24, 6.67], [0.0, 12.32, 9.75], [2.03, 7.83, 14.72], [-1.91, 5.21, 14.75], [1.46, 3.89, 26.83], [-3.46, 7.58, 26.9], [-2.85, 9.43, 25.06], [0.85, 2.04, 25.06], [1.46, 3.89, 23.08], [-3.46, 7.59, 23.12], [-2.85, 9.44, 21.23], [0.85, 2.04, 21.22], [1.46, 3.89, 19.21], [-3.47, 7.59, 19.32], [-2.83, 9.43, 17.5], [0.85, 2.03, 17.48], [-1.0, 8.82, 26.83], [0.24, 6.35, 26.9], [0.85, 8.2, 25.06], [-1.62, 6.97, 25.06], [-1.0, 8.82, 23.08], [0.23, 6.35, 23.12], [0.85, 8.2, 21.23], [-1.62, 6.97, 21.23], [-1.0, 8.82, 19.25], [0.23, 6.35, 19.31], [0.82, 8.21, 17.5], [-1.62, 6.98, 17.49], [-5.93, 6.36, 26.83], [1.47, 10.05, 26.9], [-4.08, 5.74, 25.06], [-0.38, 10.67, 25.06], [-5.93, 6.36, 23.08], [1.47, 10.05, 23.12], [-4.08, 5.74, 21.23], [-0.38, 10.67, 21.23], [-5.93, 6.36, 19.21], [1.46, 10.06, 19.32], [-4.08, 5.74, 17.48], [-0.39, 10.66, 17.49], [-2.23, 5.13, 26.83], [-1.0, 2.66, 26.9], [-0.39, 4.51, 25.06], [-2.85, 3.27, 25.06], [-2.23, 5.12, 23.08], [-1.0, 2.66, 23.12], [-0.38, 4.51, 21.23], [-2.85, 3.28, 21.22], [-2.23, 5.12, 19.21], [-1.0, 2.66, 19.31], [-0.36, 4.5, 17.48], [-2.85, 3.29, 17.48], [2.69, 7.59, 26.83], [3.93, 5.12, 26.9], [4.54, 6.97, 25.06], [2.08, 5.74, 25.06], [2.69, 7.59, 23.08], [3.93, 5.12, 23.12], [4.54, 6.97, 21.23], [2.08, 5.74, 21.23], [2.7, 7.59, 19.21], [3.93, 5.13, 19.31], [4.52, 6.99, 17.47], [2.08, 5.74, 17.48]], "largest_force_eV_per_A": 0.054}, "notes_on_the_results": {"warnings": ["The joined cell has rearranged, moving an atom of Cs in Cs by 2.6 Å, and another search could end elsewhere."]}, "run_times": ["structure search with the learned potential PET-MAD and D3 (68 atoms): 190 s on 16 vCPUs (AMD EPYC).", "r²SCAN+rVV10 relaxation of a slab in our DFT code, 3 runs (8 to 68 atoms): 22 to 1,592 s each on 16 vCPUs (AMD EPYC, Intel Xeon).", "r²SCAN+rVV10 single point of a slab in our DFT code, 3 runs (8 to 68 atoms): 23 to 728 s each on 16 vCPUs (AMD EPYC, Intel Xeon).", "r²SCAN+rVV10 relaxation of a slab in our DFT code, 2 runs (60 atoms): 51 to 107 s each on 16 vCPUs (Intel Xeon).", "r²SCAN+rVV10 single point of a slab in our DFT code, 2 runs (60 atoms): 69 to 195 s each on 16 vCPUs (Intel Xeon)."]}